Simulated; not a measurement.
{"title": "H• breaking the Ge–Ge back bond of (*Ge)₂(*SiH)GeH, on Si₀.₅Ge₀.₅(100)-(2×1), with one H on each dimer atom", "sort": "a radical's attack on a back bond", "process": "chemical etching, by neutral molecules or atoms in a vacuum, with no ions, light or solvent", "equation": "(*Ge)₂(*SiH)GeH + H(g) → (*Ge)(*SiH)GeH₂ + *Ge•", "notation": "A star marks an atom that is bound to the rest of the solid, a dot a dangling bond, and (g) one molecule or atom in the gas.", "surface": "Si₀.₅Ge₀.₅(100)-(2×1), with one H on each dimer atom.", "molecules": ["H, hydrogen atom"], "series": [{"series": "A radical breaks one of a surface atom's bonds (the etchant: H; the surface: Si₀.₅Ge₀.₅(100)-(2×1), with one H on each dimer atom; the site: 1; the atom's end groups: H; the atom's bonds to the solid: 3; the atom that the radical attacks: the reacting one; the kind of bond: one to the solid)", "what_changes": "the bond", "here": "to *Ge (a back bond)"}, {"series": "A radical breaks one of a surface atom's bonds (the etchant: H; the atom's end groups: H; the atom's bonds to the solid: 3; the atom that the radical attacks: the reacting one; the kind of bond: one to the solid)", "what_changes": "the surface and its site, and where an atom has unlike bonds the one that breaks", "here": "Si₀.₅Ge₀.₅(100)-(2×1), with one H on each dimer atom; site 1; (*Ge)₂(*SiH)GeH; bond to *Ge (a back bond)"}, {"series": "A radical breaks one of a surface atom's bonds (the etchant: H; the surface: Si₀.₅Ge₀.₅(100)-(2×1), with one H on each dimer atom; the site: 1; the atom's end groups at first: H; the atom that the radical attacks: the reacting one; the kind of bond: one to the solid; the earlier steps' gas: H₂)", "what_changes": "the number of earlier steps on that atom, and where an atom has unlike bonds the one that breaks", "here": "0, (*Ge)₂(*SiH)GeH, bond to *Ge (a back bond)"}], "method": {"slab": "The slab was cut from the bulk crystal, with 7 atomic layers and an H-capped back. The lowest 2 layers and their H are held. For this record DFT relaxed all but the 32 held atoms of the slab's 80 (Ge₂₈Si₂₈H₂₄), in a periodic cell of 11.07 by 11.07 Å at 90° (1.22 nm²) that is 25 Å high.", "dft": "Plane-wave PAW DFT, with a cutoff of 510 eV (around which the plane waves fade out), a 2×2 mesh of k-points shifted from Γ by 0.5 and 0.5 of a step, Gaussian smearing of 0.01 eV and a dipole correction. Each gas is one molecule in a box, at the same cutoff. Structures were converged on r²SCAN+rVV10's own forces, to 0.03 eV/Å unless a doubt says otherwise, by our optimiser, in which a learned potential only chooses the next point. Each energy is then a single point with a search for lower electronic states, magnetic ones included. The values in HSE06-D3(BJ), rev-vdW-DF2 and RPBE are such single points on r²SCAN+rVV10's structures, and not those methods' own minima or saddles. RPBE has no dispersion term, so can put a state that dispersion binds, as it does a large adsorbed molecule, far too high.", "search": "Paths were searched with the potential PET-MAD (PET-MAD-S 1.6, learned from r²SCAN without spin), with D3(BJ) added. From 2 choices of reacting atoms it relaxed 80 poses with the bonds half made, tried to climb from 10 of them to saddles, and drove the bonds from 26 other starts, and found 1 path. The lowest paths, if any, were then tried in DFT. A lower path, or another reaction altogether, may exist. Any barrier between the gas and the path's start wasn't searched for in DFT. Beside those counts, a second search from 31 new starts, with another learned potential, offered DFT no further path. Paths that begin after some other reaction were refused. The lowest product was also sought by a second search, from new starts. Products with no other broken bond were also sought from every side of the bond. The searches for paths gave DFT none of this step. In a further try DFT led the etchant to the bond along 5 open lines, which PET-MAD had helped to choose. On a line, one of the etchant's atoms was held near points 0.2 Å apart while the rest relaxed roughly, and was then let go. Saddles were sought freely from the humps of any line that ended as asked. Of 5 starts, 3 gave the step's new bonds with no other change, and 2 took the etchant to another atom or bond. The path that is given came from that try.", "clusters": "A value “on a cluster” is the slab's in HSE06-D3(BJ), plus the named method's less HSE06-D3(BJ)'s on H17Ge4Si5, which is cut from each structure around the reacting atoms, with H on its 12 cut bonds. A gas is its own cluster. Those runs are the DFT code's, all-electron and scalar-relativistic, with the functionals in x2c-TZVPPall with added diffuse functions, and with no counterpoise correction. CCSD(T) is on restricted Hartree–Fock orbitals, with a frozen core and frozen natural orbitals, in x2c-TZVPPall, and MP2 adds the step to x2c-QZVPPall with diffuse functions, without extrapolating. Whatever the cluster leaves out, such as most of a molecule's binding by dispersion, stays the hybrid's. As a test of the cut, the change from r²SCAN+rVV10 to HSE06-D3(BJ) in the reaction energy differs by 0.00 eV between cluster and slab, or 0% of that value.", "zero_point_terms": "They are harmonic, from the vibrations of 11 atoms at and around the reacting bonds, with all the others held.", "warnings": "The optimiser's points go through the program's interface for dynamics, which can warn of a trajectory's energy whenever the search jumps to an unrelated structure. A real change of electronic state at a given structure shows against its single point, and is then listed as a doubt."}, "known_errors": ["For five abstractions of H from silanes and germane by H or Br atoms in the gas, whose measured activation energies are 0.03 to 0.22 eV, r²SCAN+rVV10 and HSE06-D3(BJ) gave no barrier, and CCSD(T) on r²SCAN+rVV10's paths was 67% too low, so all missed our mark. The highest step of one atom's removal didn't predict the measured activation energies of eight whole etches of Si and SiO₂, and missed our mark. Three of those, all by halogens or their atoms, had a stage for which no path to a stable product was found, and the other five were off by 0.8 eV on average (about 80%).", "In a random 44 steps with a whole barrier, a harder search from another seed moved that by a mean 0.04 eV (3%), and lowered no highest saddle by over 0.05 eV, but in two it found only a barrier 0.3 or 0.5 eV (5 or 48%) higher. Of eight with a partial or stray path, it lowered one by 1.05 eV (75% of those barriers' mean). Of 11 with no barrier, it gave a saddle in one. ", "Energies are electronic ones, extrapolated to no smearing, with no zero-point, thermal or entropy terms and no spin–orbit coupling. They hold for this slab and coverage, and the slab's size wasn't varied for this case."], "doubts": ["Semilocal DFT spreads an unpaired electron too widely, which usually lowers a radical's barriers, and can remove them.", "The alloy is one random arrangement, with each layer half Ge and every dimer Si–Ge, whereas Ge gathers at a real face."], "reacting_bonds": {"mechanism_searched": "The radical binds to the reacting Ge atom, and the bond parts. An attack on the bond's other atom is another step.", "site_and_mechanism": "directly", "bonds_to_form": ["Ge52–H81"], "bonds_to_break": ["Ge52–Ge45"]}, "outcome": "No barrier was found along this path. DFT followed it to the reacted state. It starts 0.05 eV below the reactants apart, with the gas's nearest atom 2.5 Å from one of the surface's. The etchant was led in along one line, and was let go 1.9 Å from the atom at which it was aimed. From any point to a later one the energy rose by no more than 0.01 eV. A free etchant may well be drawn to another atom first.", "values": [{"quantity": "barrier from the path's start to its end", "definition": "No saddle was found, in r²SCAN+rVV10. The other methods didn't test that.", "eV": {"r²SCAN+rVV10": 0.0}}, {"quantity": "reaction energy", "definition": "The energy of the path's end less that of the reactants apart. It's negative where the step releases energy. The product is the minimum in which this path ends, and may not be the lowest.", "eV": {"r²SCAN+rVV10": -1.07, "CCSD(T) on a cluster": -0.97, "HSE06-D3(BJ)": -0.98, "rev-vdW-DF2": -1.19, "RPBE": -1.01, "ωB97M-V on a cluster": -1.08}, "agreement": "The slab's 3 methods with dispersion agree on the sign, and span 0.21 eV, or 20% of r²SCAN+rVV10's value. RPBE, without dispersion, has the same sign as r²SCAN+rVV10.", "zero_point_term_to_add_eV": {"r²SCAN+rVV10": 0.19}}], "notes": ["A separate search over sites and conformers found no product of this equation alone that lies more than 0.05 eV below this path's."], "states": {"about": "All of these are r²SCAN+rVV10's, unless a key names another method. An atom's number is its place in the cell, and a bonded neighbour is any atom within about 1.3 times the sum of the covalent radii, which at a saddle can be a mere contact. Energies count from the surface before the step, with any arriving gas far away. Stiff vibrations are the harmonic ones above 1300 cm⁻¹, of the atoms around the reacting bonds alone. Bader's charges are left out where their basins were doubtful, and on a slab with covalent bonds between like atoms, where their signs can mislead. Löwdin's are on another scale, and are too positive by the electrons that their orbitals miss, as their mean shows. Atoms' moments are Hirshfeld's. A slab's gap and edges are those of the whole thin slab at its k-points, surface states and underside included, so they aren't the material's own. Those points omit Γ, so they can overstate even the slab's gap, and serve only to compare states. The dipole is the whole cell's, and is positive where its positive end is on top.", "in_order": [{"state": "the surface before the step", "is": "a minimum", "lengths_Å": {"Ge52–Ge45": 2.45}, "stiff_vibrations_per_cm": [2055, 2159, 2161], "bonded_neighbours_Å": {"Ge45": "Si53 2.39, Si37 2.40, Si40 2.44, Ge52 2.45", "Ge52": "H76 1.54, Ge44 2.44, Ge45 2.45, Si49 2.45"}, "loewdin_charges_e": {"Ge45": -0.07, "Ge52": 0.08, "mean of all atoms": 0.03}, "gap_eV": {"r²SCAN+rVV10": 1.68, "HSE06-D3(BJ)": 2.07}, "band_edges_from_the_vacuum_eV": {"r²SCAN+rVV10": {"highest_filled": -5.06, "lowest_empty": -3.38}, "HSE06-D3(BJ)": {"highest_filled": -5.27, "lowest_empty": -3.2}}, "dipole_e_Å": 0.01}, {"state": "the arriving gas", "is": "an atom of H", "bonded_neighbours_Å": {"H81": "none"}, "loewdin_charges_e": {"H81": 0.0, "mean of all atoms": 0.0}, "moments_muB": {"molecule": 1.0, "H81": 1.0}}, {"state": "the path's start", "is": "no minimum, but the outer end of the line along which the etchant was led", "energy_eV": -0.05, "lengths_Å": {"Ge52–H81": 3.61, "Ge52–Ge45": 2.45}}, {"state": "the path's end", "is": "a minimum", "energy_eV": -1.07, "lengths_Å": {"Ge52–H81": 1.55, "Ge52–Ge45": 3.41}, "stiff_vibrations_per_cm": [2014, 2089, 2152, 2161], "bonded_neighbours_Å": {"Ge45": "Si37 2.38, Si53 2.38, Si40 2.40", "Ge52": "H76 1.53, H81 1.55, Si49 2.42, Ge44 2.48", "H81": "Ge52 1.55"}, "loewdin_charges_e": {"Ge45": -0.09, "Ge52": 0.14, "H81": -0.04, "mean of all atoms": 0.03}, "moments_muB": {"cell": 1.0, "Ge45": 0.48}, "gap_eV": {"r²SCAN+rVV10": 0.72, "HSE06-D3(BJ)": 1.05}, "dipole_e_Å": -0.01}]}, "structures": {"about": "Positions in Å of the reacting groups and the atoms that hold them, with the vacuum along +z. The minima and saddles are r²SCAN+rVV10's. The slab is periodic in its plane, so two bonded atoms may be printed a cell apart.", "the path's start": "Si37 8.28 5.54 12.36; Si40 11.10 2.76 12.58; Ge44 6.83 1.44 13.93; Ge45 9.63 4.24 13.85; Si49 6.07 5.08 15.11; Ge52 7.78 3.32 15.16; Si53 10.53 6.05 15.13; H76 8.19 2.98 16.60; H81 6.63 2.26 18.41", "the path's end": "Si37 8.26 5.51 12.37; Si40 11.15 2.75 12.53; Ge44 6.82 1.50 14.01; Ge45 9.72 4.24 13.76; Si49 5.90 5.18 15.17; Ge52 7.17 3.20 15.78; Si53 10.52 6.02 15.12; H76 8.57 3.42 16.35; H81 6.34 2.62 16.95"}, "run_times": ["search for the step's paths with the learned potential PET-MAD and D3(BJ), 2 runs (81 atoms): 310 to 1,014 s each on 16 vCPUs (AMD EPYC, Intel Xeon).", "starts for a second search with the learned potential PET-MAD and D3(BJ), 2 runs (81 atoms): 103 to 180 s each on 8 vCPUs (AMD EPYC).", "searches for saddles and their ends with a learned potential, and not DFT, 2 runs (81 atoms): 7 to 38 s each on one shared H100.", "r²SCAN+rVV10 relaxation, with the learned potential PET-MAD choosing the steps, 8 runs (80 to 81 atoms): 28 to 1,140 s each on 16 vCPUs (AMD EPYC, Intel Xeon).", "r²SCAN+rVV10 single point, with a search for lower electronic states, 12 runs (80 to 81 atoms): 54 to 499 s each on 16 vCPUs (AMD EPYC, Intel Xeon).", "r²SCAN+rVV10 relaxation of a molecule in the DFT code, with the learned potential PET-MAD choosing the steps (1 atoms): 36 s on 8 vCPUs (AMD EPYC).", "r²SCAN+rVV10 single point of a molecule in the DFT code, with a search for lower electronic states (1 atoms): 39 s on 8 vCPUs (AMD EPYC).", "r²SCAN+rVV10 search for saddles and their ends in the DFT code, with the learned potential PET-MAD choosing the steps, 2 runs (81 atoms): 1,190 to 2,748 s each on 16 vCPUs (AMD EPYC, Intel Xeon).", "search for the lowest product with the learned potential PET-MAD and D3(BJ) (81 atoms): 299 s on 16 vCPUs (AMD EPYC).", "rev-vdW-DF2 single point of a molecule in the DFT code, with a search for lower electronic states (1 atoms): 11 s on 8 vCPUs (AMD EPYC).", "RPBE single point of a molecule in the DFT code, with a search for lower electronic states (1 atoms): 8 s on 8 vCPUs (AMD EPYC).", "HSE06-D3(BJ) single point of a molecule in the DFT code, with a search for lower electronic states (1 atoms): 8 s on 8 vCPUs (AMD EPYC).", "rev-vdW-DF2 single point, with a search for lower electronic states, 5 runs (80 to 81 atoms): 64 to 157 s each on 16 vCPUs (AMD EPYC, Intel Xeon).", "RPBE single point, with a search for lower electronic states, 5 runs (80 to 81 atoms): 58 to 106 s each on 16 vCPUs (AMD EPYC).", "HSE06-D3(BJ) single point, with a search for lower electronic states, 4 runs (80 to 81 atoms): 15 to 19 s each on one H200.", "r²SCAN+rVV10 force constants by finite differences in the DFT code, 5 runs (80 to 81 atoms): 361 to 2,735 s each on 16 vCPUs (AMD EPYC, Intel Xeon).", "r²SCAN+rVV10 force constants by finite differences in the DFT code (1 atoms): 29 s on 8 vCPUs (AMD EPYC).", "single points of a molecule or a capped cluster in HSE06-D3(BJ), ωB97M-V, r²SCAN+rVV10, in a triple-zeta basis, in the DFT code, 5 runs (1 to 29 atoms): 4 to 90 s each on 8 vCPUs (AMD EPYC, Intel Xeon).", "search for open lines to the bond with the learned potential PET-MAD and D3(BJ) (81 atoms): 173 s on 16 vCPUs (Intel Xeon).", "r²SCAN+rVV10 search for a direct attack in the DFT code, with the learned potential PET-MAD choosing the steps, 5 runs (81 atoms): 776 to 2,198 s each on 16 vCPUs (AMD EPYC, Intel Xeon).", "first guesses at the step's saddles with the learned potential PET-MAD and D3(BJ) (81 atoms): 124 s on 16 vCPUs (Intel Xeon).", "relaxations with a learned potential, and not DFT (81 atoms): 18 s on one shared H100.", "checks of the proposed structures with the learned potential PET-MAD and D3(BJ) (81 atoms): 14 s on 8 vCPUs (AMD EPYC).", "search for an intact product with the learned potential PET-MAD and D3(BJ) (81 atoms): 441 s on 16 vCPUs (AMD EPYC).", "HSE06-D3(BJ) single point, with a search for lower electronic states (81 atoms): 1,016 s on 16 vCPUs (Intel Xeon).", "CCSD(T) of a molecule or a capped cluster in a triple-zeta basis, with MP2 in a quadruple-zeta one, in the DFT code, 2 runs (25 to 26 atoms): 758 to 4,452 s each on 32 vCPUs (Intel Xeon).", "CCSD(T) of a molecule or a capped cluster in a triple-zeta basis, with MP2 in a quadruple-zeta one, in the DFT code (1 atoms): 3 s on 8 vCPUs (AMD EPYC)."]}